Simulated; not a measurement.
{"formula": "Cs2Li2NpSe4", "space_group": "C2/m", "property": "Mössbauer parameters", "of": {"nucleus": "237Np"}, "method": {"name": "r²SCAN+rVV10", "program": "dft", "known_error": "In our tests its isomer shifts missed 6 measured ones by 6 mm/s on average, of a range of 92."}, "notes": ["The parameters are for atoms at rest. They are calculated with harder PAW data than usual. Velocities are for the γ ray of 59.54 keV. The coupling is eQVzz, for the ground level's tabulated quadrupole moment Q of +3886 mb (Stone, IAEA, INDC(NDS)-0833, 2021).", "The isomer shift is against NpAl₂, from the density at the nucleus by a straight line that is fitted to the measured shifts of 6 sites. So few sites, of which only one is in a metal, make the known error itself unsure. The one of Np(VI) was missed by 16 mm/s when it was left out of the fit. We haven't compared this nucleus's calculated couplings with measured ones.", "Spin–orbit coupling is left out, which can move the gradients at and beside Np. In our tests it moved some heavy elements' by next to nothing, and Bi's in Bi₂Se₃ by over half.", "The gradients are those of the magnetic state, whose order, uneven filling of the orbitals or slight distortion can give a site a gradient or an asymmetry that the structure's symmetry forbids.", "The remaining notes are on the crystal's structure and ground state.", "A partly filled 5f shell has several states in r²SCAN, and a calculation can end in one that is up to 0.1 eV per atom above the lowest, with another gap and another ranking of the magnetic orders.", "The ground state's moments on neptunium are the spins alone, without the orbital moments that spin–orbit coupling brings. The real moments on neptunium, and their order, may be quite different, or they may vanish.", "r²SCAN puts the filled 5f levels of neptunium too high and the empty ones too low, so the real gap may be much wider than r²SCAN's.", "With spin–orbit coupling a gap in r²SCAN+rVV10 is usually too narrow, so it needn't be nearer the real one than the gap without.", "r²SCAN+rVV10 can choose the wrong magnetic order, or give one to a crystal that really has none."], "structure": {"cell": {"a": 15.595, "b": 4.297, "c": 8.198, "beta": 108.74}, "sites": [["Cs", "4i", 0.1391, 0, 0.5624], ["Li", "4i", 0.3191, 0, 0.0147], ["Np", "2a", 0, 0, 0], ["Se", "4i", 0.1896, 0, 0.1528], ["Se", "4i", 0.4826, 0, 0.2206]], "relaxed_in": "r²SCAN+rVV10", "starting_structure": "a calculated one from the Alexandria database"}, "values": {"sites": {"Np": {"isomer_shift_mm_per_s": 0, "quadrupole_coupling_mm_per_s": null}}}, "ground_state": {"method": "r²SCAN+rVV10", "program": "dft", "energy_above_hull_meV_per_atom": 0, "magnetic_order": "antiferromagnetic"}, "notes_on_the_results": {"notes": ["At Np the calculation gives a quadrupole coupling eQVzz of +24.60 mm/s, from Vzz = +12.6 at 75° to its shortest bond (to Se) and η = 0.03, with Vzz in 10²¹ V/m².", "No quadrupole coupling is given as a value, since the f shell may be partly filled, and this calculation can't be relied on for which of its orbitals are filled.", "No hyperfine field is given, since at Np it usually comes mostly from the 5f electrons' orbital moment, which needs spin–orbit coupling."]}, "run_times": {"this_property": ["r²SCAN+rVV10 single point with electric field gradients (18 atoms, 80 k-points, spin-polarised, 800 eV cutoff): 17 min on 32 vCPUs (Intel Xeon)."]}}